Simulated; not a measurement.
{"property": "XPS core-level shifts at a defect", "host": "silicon", "formula": "Si", "space_group": "Fd-3m", "defect": "an interstitial N", "symbol": "N_i(+1)", "charge": 1, "series": ["Core-level shifts of N in silicon"], "method": "Every value is calculated by DFT, and not measured, in the plane-wave PAW program VASP 6.6.1. The cell has 216 sites, on a lattice from r²SCAN in our DFT code, with one mean-value k-point, a cutoff of 410 eV and the PAW files N and Si_GW. The start is the lowest state of this charge in an earlier search of many sites, shapes and spins, in r²SCAN and HSE06. Its relaxation is in the meta-GGA r²SCAN, as a closed shell. That state's bonds, charges and core levels are used to choose at most three atoms, within 5.5 Å of the defect. On that structure, r²SCAN, the screened hybrid HSE06 and the GGA PBEsol give each one's binding energy as the difference of two total energies (ΔSCF), without and with a whole core hole. Its electron leaves the cell, the valence electrons relax, and the atoms and the other core electrons are held. The hole has no spin, and there is no spin–orbit coupling. Such an energy holds a constant of the PAW file, so only its shift is given, from a reference in the same supercell. Our own code aligns each cell with the perfect one by its far atoms' core levels, and takes out the potential of a charged defect's images, as Kumagai and Oba's point charges (Phys. Rev. B 89, 195205) in the crystal's calculated static permittivity. The warm-ups start from neutral atoms' density, which in a charged cell draws a harmless warning from VASP's mixer (BRMIX).", "definitions": "A positive shift is to a higher binding energy. It's that between two peaks of one sample, with one Fermi level, in the limit of few defects. A defect that moves the Fermi level also moves all the peaks together, which isn't counted. A charged defect's own potential is counted, with no screening by free carriers or by a nearby defect of the other sign. The initial-state part is from the Kohn–Sham core level in the ground state, and the screening part is the rest, which is negative where the electrons screen the hole better than at the reference. The final state is the one that an SCF with a closed shell reached, and there are no satellites, widths or intensities. Few atoms lie beside a dilute defect, so a shift doesn't show that its peak could be seen. A small v is a vacancy.", "lab_check": "This method missed its lab check, whose mark was a mean miss of 25%. On 36 shifts of a host's atom with one or two known bonds changed, r²SCAN's mean miss was 0.63 eV, or 56% of the measured shifts' mean size (59% in HSE06 and 52% in PBEsol). Of the 34 that were measured at 0.3 eV or more, it gave 33 the right sign and 1 almost no shift, but it gave the smaller shift of Si–H in silicon the wrong sign. All are lines of O, C, Si, Ge or As, so no metal's line was checked, and none was measured at a lone defect in a bulk crystal. They are of the same bond at a surface, at an interface or in a film, where its strain, screening and charge differ. Our shift was too large in 13 of the 14 where our defect was charged (mostly O–H), and too small in 15 of the 22 where it was neutral. On 6 shifts between two forms of a guest, mostly in heavily doped or implanted samples, r²SCAN's mean miss was 2.55 eV (89%), with every sign right. Most of that miss is from two shifts in SiO₂ between forms of opposite charge, which it made about 2.5 times too large.", "known_error": "In our tests in r²SCAN, a cell about twice as large moved 35 shifts at 16 charged defects by a mean 0.02 eV (1.5% of their mean size) and at most 0.08, and 12 shifts at 6 neutral ones by a mean 0.04 eV (6%) and at most 0.15, at a deep defect in silicon. A cutoff of 600 eV with harder PAW files for the light elements moved 20 shifts by a mean 0.01 eV (0.7%). Like atoms' core levels in the perfect cells differ by up to 0.04 eV, and mostly by under 0.01, so a shift of under 0.1 eV means little. Searching 61 defects again, with three times the random moves, found a lower state at 7 of their 183 stable charges (4%).", "notes": ["With one k-point, atoms that should be alike beside a deep defect in silicon can differ in their places and shifts, and the most shifted of them is the one given. ", "In our tests on a few gas molecules, the frozen core of this PAW file for Si made Si 2p shifts about 10% larger than all-electron ΔSCF's in PySCF with bonds to F or Cl, and about 20% with bonds to O."], "lines": [{"line": "N 1s", "atom": "N1", "which": "the defect's own N", "neighbours_in_r²SCAN": "3 Si at 1.70 to 1.78 Å", "against": "the line of N_Si(-1) in the same crystal", "shift_eV": {"r²SCAN": 0.59, "HSE06": 0.65, "PBEsol": 0.5}, "agreement_between_methods": "The three methods agree on the sign. They span 0.15 eV, or 26% of their mean size.", "parts_in_r²SCAN_eV": {"initial_state": 0.28, "screening": 0.31}, "alignment_and_images_included_in_r²SCAN_eV": 0.46, "reference_sites_in_r²SCAN": [{"neighbours": "3 Si at 1.83 Å"}]}, {"line": "Si 2p", "atom": "Si2", "which": "the Si whose bonds the defect changes most, or one of several such, which is on or near a site of its own, 1.7 Å from the nearest part of the defect", "neighbours_in_r²SCAN": "1 N at 1.70 Å and 2 Si at 2.28 to 2.29 Å", "against": "the line of Si in the perfect crystal", "no_value": {"r²SCAN": "With the core hole, the far atoms feel about half of the usual charge or less, by a rough test of ours. So unless a filled defect level is only polarised, the valence band may have given the defect much of an electron, leaving a hole spread over the cell, whose energy this cell can't give."}}], "structure_in_r²SCAN": {"shape": "One N lies between the sites, with 3 Si at 1.70 to 1.78 Å.", "largest_force_eV_per_Å": 0.02, "triplet_above_the_closed_shell_at_this_structure_and_k_point_eV": 0.59, "nearest_and_most_shifted_atoms": {"columns": "atom, x, y and z (Å from the defect's middle), and initial-state shift (eV; N 1s and Si 2p) from its own site in the perfect crystal, or for one of the defect's own atoms from its reference", "rows": ["N1 0.000 0.000 0.000 +0.28", "Si2 -0.006 -0.002 1.698 +1.40", "Si3 1.196 -1.197 -0.558 +1.03", "Si4 -1.198 1.196 -0.558 +1.03", "Si5 -0.046 -2.766 -1.757 +0.15", "Si6 2.766 0.044 -1.757 +0.15", "Si7 0.042 2.767 -1.757 +0.15", "Si8 -2.767 -0.045 -1.757 +0.15", "Si9 1.474 1.476 2.623 +0.36", "Si10 -1.482 -1.479 2.625 +0.35", "Si11 1.389 1.391 -3.108 +0.19", "Si12 -1.394 -1.392 -3.109 +0.18", "Si13 2.545 -2.547 1.033 +0.57", "Si14 -2.548 2.546 1.034 +0.58", "Si15 2.722 2.723 1.045 +0.38", "Si16 -2.726 -2.725 1.047 +0.38"]}, "references": {"N_Si(-1)": "One N lies 0.76 Å from a 4-fold site of Si, with 3 Si at 1.83 Å."}, "primitive_cell_Å": ["0.0000 2.7221 -2.7221", "-2.7221 -2.7221 0.0000", "0.0000 2.7221 2.7221"], "supercell_matrix": [[-3, -6, -3], [-3, 0, 3], [-3, 0, -3]], "nearest_image_Å": 16.3}, "run_times": ["r²SCAN relaxation in VASP, with core levels and a triplet's single point, 2 runs (216 to 217 atoms): 1,553 to 2,156 s each on 16 vCPUs (AMD EPYC).", "r²SCAN relaxation of the perfect cell in VASP, with core levels and Bader charges (216 atoms): 645 s on 16 vCPUs (AMD EPYC).", "r²SCAN single point in VASP, and its Bader charges in critic2 (216 atoms): 600 s on 16 vCPUs (AMD EPYC).", "r²SCAN single points without a core hole and with each, in VASP, from a semilocal warm-up, 3 runs (216 to 217 atoms): 972 to 1,685 s each on 16 vCPUs (AMD EPYC).", "HSE06 single point without a core hole, in VASP, from a semilocal warm-up, 3 runs (216 to 217 atoms): 1,340 to 1,710 s each on 16 vCPUs (AMD EPYC).", "HSE06 single point with a core hole, in VASP, from a semilocal warm-up, 3 runs (216 to 217 atoms): 1,426 to 1,756 s each on 16 vCPUs (AMD EPYC, Intel Xeon).", "PBEsol single points without a core hole and with each, in VASP, from a semilocal warm-up, 3 runs (216 to 217 atoms): 415 to 1,435 s each on 16 vCPUs (AMD EPYC).", "PBEsol single point without a core hole, in VASP, from a semilocal warm-up (216 atoms): 205 s on 16 vCPUs (AMD EPYC)."]}